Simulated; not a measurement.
{"formula": "Rb2TiI4F2", "space_group": "C2/m", "property": "orbital make-up of the electronic states", "method": {"name": "r²SCAN+rVV10, with Löwdin's projections of the states", "program": "our DFT code", "known_error": "In our tests on 61 crystals, our DFT code and VASP agreed within 0.05 eV on a centre and 1 point on a share nine times in ten, but another choice of orbitals often changes a share by 10 to 60% of itself, and typically moves a centre by 0.1 eV, or by 0.3 for an early metal's d and 0.7 for a metal's p."}, "notes": ["Our DFT code projects the states on free atoms' orbitals, made orthogonal by Löwdin's method, and our own script averages over energy, so counts and shares are approximate.", "A shell's centre is the mean energy of the middle 80% of its filled states, over all its element's atoms, and its marks are the means around their 10% and 90% points. Its count includes its share of the bonds, so a formally empty shell has one too.", "What a shell has below the lowest energy that is counted, as in the 2s bands of N, O and F, is left out, so its count can be short.", "Energies are from the valence-band top, and states are counted down to −12 eV, or −17 for Rb 4p. A shell may have gaps between its marks, so its centre is a mean and needn't be a level. Weight in a distant band can pull a mark far out, and the centre too.", "The shares of the highest filled and the lowest empty state are means over any states that are degenerate with them. Those within 0.3 eV can differ, since a flatter band nearby can outweigh that state.", "The rest of the states lies in shells that aren't named, such as most elements' outer s, or in no orbital, as between the atoms. Most metals' empty p shells aren't projected on, so their neighbours' counts and shares take in part of that weight.", "These states are calculated without spin–orbit coupling, which would split I 5p and Rb 4p."], "caution": "The crystal's structure or ground state is in some doubt; see the notes after the results.", "values": {"filled_shells": {"Rb 4p": {"electrons_per_atom": 6.0, "centre_eV": -10.17, "lower_mark_eV": -10.2, "upper_mark_eV": -10.1}, "Ti 3d": {"electrons_per_atom": 2.2, "centre_eV": -3.57, "lower_mark_eV": -6.4, "upper_mark_eV": -1.6}, "I 5p": {"electrons_per_atom": 5.4, "centre_eV": -1.5, "lower_mark_eV": -2.8, "upper_mark_eV": -0.5}, "F 2p": {"electrons_per_atom": 5.5, "centre_eV": -4.85, "lower_mark_eV": -5.9, "upper_mark_eV": -4.1}}, "shares_within_0.3_eV_of_the_valence_band_top_percent": {"I 5p": 98, "Ti 3d": 1, "the rest": 1}, "shares_within_0.3_eV_of_the_conduction_band_bottom_percent": {"Ti 3d": 82, "I 5p": 16, "the rest": 2}, "shares_of_the_highest_filled_state_percent": {"I 5p": 99}, "shares_of_the_lowest_empty_state_percent": {"Ti 3d": 87, "I 5p": 10, "the rest": 3}}, "structure": {"cell": {"a": 12.287, "b": 8.029, "c": 6.425, "beta": 102.3}, "sites": [["Rb", "4i", 0.3407, 0, 0.1745], ["Ti", "2a", 0, 0, 0], ["I", "8j", 0.104, 0.2452, 0.2802], ["F", "4i", 0.1221, 0, 0.881]], "relaxed_in": "r²SCAN+rVV10", "starting_structure": "a calculated one from the Alexandria database"}, "ground_state": {"method": "r²SCAN+rVV10", "program": "our DFT code", "energy_above_hull_meV_per_atom": 48, "magnetic_order": "none"}, "notes_on_the_results": {"notes": ["The highest energy at which Rb 4p holds most of the states is −10.03 eV, and the next band begins 3.90 eV above that.", "The remaining notes are on the crystal's structure and ground state.", "The crystal's strongest bonds, judged by their lengths, formed layers before its relaxation, and now form a three-dimensional network.", "At its size, the gap in r²SCAN+rVV10 is typically 20 to 40% too narrow, by our tests, and can be under half the real one."]}, "run_times": {"this_property": ["Our DFT code, r²SCAN+rVV10 single point with density of states (9 atoms, 4×4×4 k-mesh, 9×9×9 k-mesh for the density of states): 54 s on 16 vCPUs (Intel Xeon)."]}}